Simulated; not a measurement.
{"material": "amorphous Nb₀.₆Ta₀.₄O₁.₈₂N₀.₄₅ on InAs", "family": "amorphous insulators on silicon, germanium and other cubic channels", "design": {"channel": "InAs", "host": "Nb", "guest": "Ta", "share": 0.4, "nitrogen": 0.2}, "what": "one periodic stack of amorphous Nb₀.₆Ta₀.₄O₁.₈₂N₀.₄₅ and InAs(001), with two interfaces", "formula": "In48Nb27Ta18As40N23O90", "method": "A stack is periodic, with two abrupt interfaces on InAs(001), and has no native oxide, interlayer, hydrogen or fixed charge. Both of the channel's faces end in In. The insulator has just enough extra anions to take the electrons of the faces' cut bonds. The insulator was melted and quenched between the faces by the learned potential PET-MAD, with every mass set to 25 u, under restraints that keep the channel whole, its back bonds free of anions, the anions apart and the film unpolarised. Then r²SCAN relaxed it for up to about eight steps at one k-point, with the channel's inner planes held, and lined up the two sides by the potentials at their atoms. The insulator's edges are medians over 6 cells of the glass alone, which PET-MAD quenched and r²SCAN relaxed. They are from PBE0 with 1/ε∞ of exact exchange, in one snapshot of PET-MAD's zero-point and 300 K vibrations. The channel's edges are HSE06's at r²SCAN's lattice, with the valence edge raised as spin–orbit coupling raises r²SCAN's. The code is our DFT code, but for the channel's lattice and spin–orbit shift and the glass's ε∞, which are VASP's.", "check_against_measurements": {"summary": "This method failed its check, against internal photoemission from one group on 12 channels and photoemission from seven groups on silicon. Between channels, a change in the insulator's conduction edge over the channel's valence edge was 0.68 eV off (root mean square), where 0.5 was allowed and predicting no change gives 0.70. A change of insulator was 0.69 eV off for electrons, against 0.64, and 0.87 for holes, against 0.92. Without silica, both were about twice as far off as predicting no change. Against internal photoemission, the conduction edges of insulators other than silica lay 0.5 eV too low on silicon, on average, and 0.5 eV too high on germanium. Barriers for holes were 0.7 eV too high on average, and Al₂O₃'s and HfO₂'s on silicon 0.9 to 2.3 eV too high. Nine of the alloy channels weren't compared, SiGe among them. The channel's gap, which the barrier for electrons subtracts, is unchecked, as are the density, the permittivity and the bonds.", "properties": {}}, "caveats": ["The potential feels no long-range field, and it sets where the ions near the interface end up, and so the interface's dipole. Melting eight pairs again in r²SCAN moved their mean barriers by up to 0.7 eV, and the standard errors leave that out.", "A stack has a gap if r²SCAN gives it over 0.3 eV at its one k-point. The others are averaged in, and the mean is unsound if they are the majority.", "By our own rule, a cell is partly crystallised if its cations' strongest Bragg peak is over half a perfect crystal's. Glassy ones have 0.15 to 0.4 of it, and some lie between.", "The hybrid's gaps of these glasses can miss those of real films by about 2 eV either way. Silica's is 9.9 eV against a measured 8.9 (Afanas'ev and Stesmans, 2000)."], "this_stack": {"electron_barrier_ev": 1.693, "hole_barrier_ev": 2.139, "r2scan_gap_at_one_k_point_ev": 1.268}, "mean_of_all_stacks": {"electron_barrier_ev": 1.779, "hole_barrier_ev": 2.054, "percent_with_a_gap": 90.0}, "partly_crystallised": false, "strongest_bragg_peak_of_the_cations": 0.161, "mean_atom_of_the_channel_faces": {"bonds_to_insulator_anions": 2.375, "bonds_to_insulator_cations": 0.25, "bonds_along_the_face": 0.0, "share_with_under_four_bonds": 0.062}, "largest_force_left_ev_angstrom": 0.079, "quench_ps": 14.4, "structure_from_learned_potential": {"lattice_angstrom": [[12.219, 0.0, 0.0], [0.0, 12.219, 0.0], [0.0, 0.0, 33.736]], "sites_fractional": [["In", 0.9786, 0.0247, 0.4706], ["In", 0.2809, 0.3124, 0.4449], ["In", 0.0306, 0.5537, 0.4589], ["In", 0.2582, 0.7776, 0.4402], ["In", 0.455, 0.9846, 0.4571], ["In", 0.7495, 0.2654, 0.4406], ["In", 0.4965, 0.5249, 0.4485], ["In", 0.7657, 0.7637, 0.4519], ["As", 0.1246, 0.4042, 0.406], ["As", 0.379, 0.1385, 0.4069], ["As", 0.1195, 0.9084, 0.4045], ["As", 0.376, 0.6369, 0.4], ["As", 0.6206, 0.394, 0.4032], ["As", 0.887, 0.1304, 0.4095], ["As", 0.626, 0.8919, 0.4129], ["As", 0.8837, 0.6321, 0.4082], ["In", 0.0129, 0.261, 0.3624], ["In", 0.2576, 0.0094, 0.3604], ["In", 0.0123, 0.7626, 0.3626], ["In", 0.2546, 0.5059, 0.3584], ["In", 0.5051, 0.2515, 0.3603], ["In", 0.753, 0.003, 0.3632], ["In", 0.5134, 0.7636, 0.3623], ["In", 0.7603, 0.5103, 0.3607], ["As", 0.125, 0.125, 0.3169], ["As", 0.375, 0.375, 0.3169], ["As", 0.125, 0.625, 0.3169], ["As", 0.375, 0.875, 0.3169], ["As", 0.625, 0.125, 0.3169], ["As", 0.875, 0.375, 0.3169], ["As", 0.625, 0.625, 0.3169], ["As", 0.875, 0.875, 0.3169], ["In", 0.0, 0.0, 0.2716], ["In", 0.25, 0.25, 0.2716], ["In", 0.0, 0.5, 0.2716], ["In", 0.25, 0.75, 0.2716], ["In", 0.5, 0.0, 0.2716], ["In", 0.75, 0.25, 0.2716], ["In", 0.5, 0.5, 0.2716], ["In", 0.75, 0.75, 0.2716], ["As", 0.125, 0.375, 0.2264], ["As", 0.375, 0.125, 0.2264], ["As", 0.125, 0.875, 0.2264], ["As", 0.375, 0.625, 0.2264], ["As", 0.625, 0.375, 0.2264], ["As", 0.875, 0.125, 0.2264], ["As", 0.625, 0.875, 0.2264], ["As", 0.875, 0.625, 0.2264], ["In", 0.0, 0.25, 0.1811], ["In", 0.25, 0.0, 0.1811], ["In", 0.0, 0.75, 0.1811], ["In", 0.25, 0.5, 0.1811], ["In", 0.5, 0.25, 0.1811], ["In", 0.75, 0.0, 0.1811], ["In", 0.5, 0.75, 0.1811], ["In", 0.75, 0.5, 0.1811], ["As", 0.125, 0.125, 0.1358], ["As", 0.375, 0.375, 0.1358], ["As", 0.125, 0.625, 0.1358], ["As", 0.375, 0.875, 0.1358], ["As", 0.625, 0.125, 0.1358], ["As", 0.875, 0.375, 0.1358], ["As", 0.625, 0.625, 0.1358], ["As", 0.875, 0.875, 0.1358], ["In", 0.9963, 0.0038, 0.0896], ["In", 0.2409, 0.2562, 0.0911], ["In", 0.0046, 0.4983, 0.0903], ["In", 0.245, 0.754, 0.0883], ["In", 0.497, 0.0012, 0.0945], ["In", 0.7479, 0.2535, 0.0887], ["In", 0.5011, 0.498, 0.092], ["In", 0.7623, 0.7376, 0.0928], ["As", 0.1063, 0.3624, 0.0429], ["As", 0.3717, 0.1236, 0.0516], ["As", 0.1095, 0.8716, 0.041], ["As", 0.3745, 0.6179, 0.0422], ["As", 0.6305, 0.3917, 0.0448], ["As", 0.8678, 0.1218, 0.0423], ["As", 0.6181, 0.8582, 0.0566], ["As", 0.8907, 0.6312, 0.0435], ["In", 0.9527, 0.2618, 0.9844], ["In", 0.2386, 0.009, 0.0063], ["In", 0.9505, 0.7911, 0.989], ["In", 0.2538, 0.4762, 0.0036], ["In", 0.485, 0.2648, 0.0112], ["In", 0.7094, 0.9956, 0.0094], ["In", 0.5432, 0.7093, 0.007], ["In", 0.7947, 0.4926, 0.9948], ["O", 0.7842, 0.503, 0.5088], ["N", 0.3991, 0.5399, 0.5899], ["Nb", 0.8651, 0.5976, 0.5505], ["O", 0.3392, 0.9212, 0.9667], ["O", 0.6852, 0.9889, 0.8118], ["Nb", 0.6362, 0.8481, 0.7956], ["Ta", 0.3404, 0.3357, 0.6726], ["Nb", 0.2804, 0.3646, 0.7799], ["O", 0.5531, 0.8112, 0.9538], ["O", 0.06, 0.3685, 0.8691], ["O", 0.47, 0.0224, 0.8986], ["Ta", 0.553, 0.3115, 0.7935], ["Nb", 0.8862, 0.5732, 0.6926], ["Nb", 0.5179, 0.0176, 0.5566], ["Nb", 0.4, 0.1019, 0.6384], ["O", 0.487, 0.9574, 0.6098], ["O", 0.615, 0.6548, 0.9075], ["Ta", 0.9144, 0.671, 0.8837], ["O", 0.2073, 0.269, 0.8146], ["O", 0.7516, 0.4986, 0.5822], ["Nb", 0.8982, 0.1022, 0.6442], ["O", 0.4041, 0.1236, 0.5807], ["Ta", 0.0496, 0.0236, 0.7394], ["O", 0.5058, 0.204, 0.8375], ["O", 0.896, 0.1636, 0.8373], ["N", 0.0467, 0.0933, 0.6192], ["Ta", 0.2942, 0.1663, 0.5355], ["Nb", 0.0913, 0.4202, 0.5503], ["N", 0.0184, 0.5792, 0.7233], ["O", 0.5643, 0.2386, 0.9576], ["Nb", 0.8743, 0.3879, 0.6084], ["O", 0.6999, 0.8511, 0.74], ["O", 0.627, 0.3143, 0.6893], ["O", 0.7565, 0.5095, 0.7158], ["O", 0.6315, 0.1114, 0.5572], ["O", 0.4315, 0.2657, 0.6371], ["Ta", 0.8141, 0.8779, 0.5353], ["Ta", 0.0646, 0.1536, 0.5645], ["Ta", 0.4028, 0.1319, 0.8669], ["O", 0.5785, 0.6386, 0.7124], ["N", 0.2806, 0.967, 0.635], ["Ta", 0.7966, 0.1511, 0.5416], ["O", 0.8512, 0.7135, 0.6723], ["Ta", 0.2888, 0.6625, 0.5629], ["O", 0.2599, 0.6115, 0.6989], ["N", 0.2098, 0.4521, 0.9429], ["O", 0.9846, 0.7709, 0.8471], ["O", 0.5678, 0.1928, 0.7578], ["Nb", 0.0671, 0.4539, 0.9233], ["N", 0.7902, 0.3295, 0.9719], ["O", 0.5625, 0.4312, 0.5705], ["O", 0.9591, 0.6606, 0.5116], ["Nb", 0.9855, 0.2428, 0.8818], ["N", 0.3098, 0.0661, 0.83], ["Nb", 0.4257, 0.4531, 0.5354], ["O", 0.151, 0.738, 0.773], ["O", 0.173, 0.2729, 0.5555], ["N", 0.8409, 0.9709, 0.8816], ["O", 0.2167, 0.1402, 0.9683], ["O", 0.4361, 0.4569, 0.6853], ["O", 0.5784, 0.6544, 0.5537], ["O", 0.2175, 0.8206, 0.8515], ["O", 0.5548, 0.893, 0.5258], ["Nb", 0.8679, 0.0025, 0.9347], ["O", 0.7407, 0.0951, 0.9581], ["O", 0.7542, 0.7495, 0.5149], ["O", 0.6923, 0.325, 0.8193], ["O", 0.6649, 0.696, 0.6215], ["O", 0.395, 0.7926, 0.571], ["O", 0.9146, 0.1549, 0.9258], ["O", 0.3911, 0.8335, 0.4758], ["Ta", 0.6089, 0.4775, 0.7023], ["Nb", 0.4766, 0.9437, 0.9488], ["O", 0.7308, 0.2678, 0.5015], ["O", 0.623, 0.5261, 0.837], ["O", 0.3404, 0.3266, 0.984], ["O", 0.565, 0.4397, 0.501], ["O", 0.4763, 0.6511, 0.6445], ["Nb", 0.7301, 0.4178, 0.8625], ["O", 0.5738, 0.6769, 0.4709], ["Nb", 0.7764, 0.7939, 0.628], ["O", 0.5777, 0.4195, 0.7541], ["O", 0.9617, 0.8707, 0.5503], ["O", 0.1109, 0.9271, 0.4903], ["N", 0.1859, 0.0661, 0.5511], ["O", 0.551, 0.7803, 0.8372], ["N", 0.2617, 0.1709, 0.6642], ["Ta", 0.6925, 0.4066, 0.5351], ["O", 0.2016, 0.5312, 0.557], ["O", 0.8652, 0.2549, 0.6431], ["O", 0.9135, 0.9478, 0.7415], ["O", 0.3039, 0.3099, 0.7282], ["N", 0.2715, 0.7082, 0.6243], ["O", 0.2492, 0.1914, 0.4845], ["O", 0.992, 0.9326, 0.9533], ["Nb", 0.7015, 0.2425, 0.9379], ["N", 0.8866, 0.6939, 0.9391], ["N", 0.8658, 0.9374, 0.653], ["N", 0.071, 0.2847, 0.9356], ["O", 0.7683, 0.2976, 0.57], ["Nb", 0.163, 0.0557, 0.6589], ["N", 0.9103, 0.4774, 0.6518], ["O", 0.6701, 0.8593, 0.671], ["O", 0.861, 0.7109, 0.5888], ["O", 0.4415, 0.8337, 0.6782], ["O", 0.1225, 0.7015, 0.4684], ["Ta", 0.1093, 0.8199, 0.8187], ["N", 0.9498, 0.1355, 0.5232], ["O", 0.8126, 0.5627, 0.8647], ["O", 0.5405, 0.0261, 0.9862], ["O", 0.205, 0.5021, 0.7749], ["N", 0.4114, 0.3796, 0.8027], ["Nb", 0.7311, 0.745, 0.9399], ["O", 0.2538, 0.4333, 0.6449], ["O", 0.4255, 0.0705, 0.5119], ["Nb", 0.6503, 0.6676, 0.8549], ["Nb", 0.2355, 0.2734, 0.9446], ["Nb", 0.1692, 0.118, 0.8189], ["Nb", 0.5002, 0.736, 0.5138], ["O", 0.3192, 0.2303, 0.8986], ["Nb", 0.3722, 0.8397, 0.6267], ["Ta", 0.1576, 0.6112, 0.74], ["O", 0.5107, 0.8287, 0.7584], ["O", 0.7688, 0.0139, 0.5127], ["Ta", 0.5657, 0.7888, 0.7082], ["N", 0.9629, 0.5025, 0.574], ["O", 0.0381, 0.5831, 0.8886], ["N", 0.76, 0.0938, 0.697], ["Ta", 0.0587, 0.798, 0.5106], ["O", 0.7681, 0.7627, 0.882], ["N", 0.7783, 0.8781, 0.9663], ["O", 0.697, 0.1603, 0.8835], ["O", 0.9677, 0.4784, 0.9631], ["O", 0.9017, 0.8668, 0.4776], ["O", 0.627, 0.4894, 0.6463], ["Ta", 0.793, 0.9437, 0.7025], ["O", 0.1705, 0.7564, 0.5459], ["N", 0.3825, 0.6269, 0.5173], ["O", 0.1596, 0.9616, 0.7092], ["N", 0.0557, 0.4279, 0.4996], ["O", 0.8336, 0.0951, 0.5921], ["O", 0.3687, 0.4315, 0.4777], ["O", 0.3717, 0.3194, 0.5451], ["O", 0.6474, 0.3797, 0.9039], ["O", 0.1019, 0.1475, 0.7656], ["O", 0.7324, 0.7379, 0.8063], ["O", 0.7395, 0.8916, 0.5843], ["Nb", 0.6197, 0.1702, 0.7041], ["Ta", 0.5667, 0.5744, 0.604], ["N", 0.5099, 0.0926, 0.6778], ["Nb", 0.776, 0.0755, 0.8494], ["O", 0.0113, 0.1025, 0.6928], ["O", 0.0947, 0.1305, 0.8663], ["O", 0.0956, 0.9662, 0.798], ["Nb", 0.3372, 0.5798, 0.6467], ["O", 0.8534, 0.3396, 0.8818], ["O", 0.9937, 0.3044, 0.5834], ["O", 0.6883, 0.6389, 0.9811]]}, "structure_after_r2scan": {"lattice_angstrom": [[12.219, 0.0, 0.0], [0.0, 12.219, 0.0], [0.0, 0.0, 33.736]], "sites_fractional": [["In", 0.9837, 0.0054, 0.4693], ["In", 0.2776, 0.2946, 0.4453], ["In", 0.0271, 0.5336, 0.4603], ["In", 0.2516, 0.7636, 0.442], ["In", 0.4523, 0.9678, 0.4582], ["In", 0.7473, 0.255, 0.4409], ["In", 0.4907, 0.5061, 0.4488], ["In", 0.7676, 0.7552, 0.4504], ["As", 0.1233, 0.3924, 0.4067], ["As", 0.3813, 0.1278, 0.4081], ["As", 0.1191, 0.9007, 0.4058], ["As", 0.3723, 0.6265, 0.4012], ["As", 0.6213, 0.3863, 0.4035], ["As", 0.8853, 0.1207, 0.4102], ["As", 0.6234, 0.8828, 0.4135], ["As", 0.885, 0.6216, 0.4083], ["In", 0.0067, 0.2548, 0.363], ["In", 0.2542, 0.0064, 0.3611], ["In", 0.0081, 0.7576, 0.3634], ["In", 0.249, 0.5004, 0.359], ["In", 0.5016, 0.2473, 0.3607], ["In", 0.7484, 0.9996, 0.3636], ["In", 0.507, 0.7563, 0.3631], ["In", 0.7576, 0.507, 0.3609], ["As", 0.125, 0.125, 0.3169], ["As", 0.375, 0.375, 0.3169], ["As", 0.125, 0.625, 0.3169], ["As", 0.375, 0.875, 0.3169], ["As", 0.625, 0.125, 0.3169], ["As", 0.875, 0.375, 0.3169], ["As", 0.625, 0.625, 0.3169], ["As", 0.875, 0.875, 0.3169], ["In", 0.0, 0.0, 0.2716], ["In", 0.25, 0.25, 0.2716], ["In", 0.0, 0.5, 0.2716], ["In", 0.25, 0.75, 0.2716], ["In", 0.5, 0.0, 0.2716], ["In", 0.75, 0.25, 0.2716], ["In", 0.5, 0.5, 0.2716], ["In", 0.75, 0.75, 0.2716], ["As", 0.125, 0.375, 0.2264], ["As", 0.375, 0.125, 0.2264], ["As", 0.125, 0.875, 0.2264], ["As", 0.375, 0.625, 0.2264], ["As", 0.625, 0.375, 0.2264], ["As", 0.875, 0.125, 0.2264], ["As", 0.625, 0.875, 0.2264], ["As", 0.875, 0.625, 0.2264], ["In", 0.0, 0.25, 0.1811], ["In", 0.25, 0.0, 0.1811], ["In", 0.0, 0.75, 0.1811], ["In", 0.25, 0.5, 0.1811], ["In", 0.5, 0.25, 0.1811], ["In", 0.75, 0.0, 0.1811], ["In", 0.5, 0.75, 0.1811], ["In", 0.75, 0.5, 0.1811], ["As", 0.125, 0.125, 0.1358], ["As", 0.375, 0.375, 0.1358], ["As", 0.125, 0.625, 0.1358], ["As", 0.375, 0.875, 0.1358], ["As", 0.625, 0.125, 0.1358], ["As", 0.875, 0.375, 0.1358], ["As", 0.625, 0.625, 0.1358], ["As", 0.875, 0.875, 0.1358], ["In", 0.9937, 0.0057, 0.0894], ["In", 0.2419, 0.2552, 0.0912], ["In", 0.0042, 0.4987, 0.0897], ["In", 0.2445, 0.753, 0.0884], ["In", 0.4964, 0.0014, 0.0946], ["In", 0.7526, 0.2483, 0.0893], ["In", 0.4969, 0.5013, 0.0916], ["In", 0.7638, 0.7367, 0.0923], ["As", 0.1129, 0.3653, 0.0424], ["As", 0.3669, 0.119, 0.0521], ["As", 0.1051, 0.868, 0.0419], ["As", 0.371, 0.6169, 0.0404], ["As", 0.617, 0.375, 0.0477], ["As", 0.8731, 0.1262, 0.0411], ["As", 0.6171, 0.8599, 0.0573], ["As", 0.887, 0.6256, 0.0426], ["In", 0.9666, 0.2854, 0.9857], ["In", 0.2343, 0.0045, 0.0066], ["In", 0.9502, 0.7899, 0.9894], ["In", 0.2633, 0.4671, 0.9991], ["In", 0.4864, 0.2413, 0.007], ["In", 0.7092, 0.9974, 0.0104], ["In", 0.5369, 0.7168, 0.0078], ["In", 0.7605, 0.4846, 0.0039], ["O", 0.7774, 0.4762, 0.5094], ["N", 0.3893, 0.5189, 0.5904], ["Nb", 0.8594, 0.5699, 0.5503], ["O", 0.3417, 0.9074, 0.9725], ["O", 0.68, 0.976, 0.8138], ["Nb", 0.6248, 0.8378, 0.7977], ["Ta", 0.3275, 0.3129, 0.6724], ["Nb", 0.2686, 0.3457, 0.78], ["O", 0.5569, 0.8175, 0.955], ["O", 0.037, 0.3649, 0.868], ["O", 0.4516, 0.0092, 0.8991], ["Ta", 0.5425, 0.2893, 0.7934], ["Nb", 0.8748, 0.5462, 0.6927], ["Nb", 0.5103, 0.9969, 0.5577], ["Nb", 0.3929, 0.0796, 0.639], ["O", 0.4755, 0.937, 0.6106], ["O", 0.6127, 0.6516, 0.9124], ["Ta", 0.9093, 0.6616, 0.8853], ["O", 0.186, 0.2552, 0.813], ["O", 0.7483, 0.4701, 0.5827], ["Nb", 0.8913, 0.0767, 0.6431], ["O", 0.3966, 0.1055, 0.5816], ["Ta", 0.0359, 0.0062, 0.7392], ["O", 0.5044, 0.1707, 0.8337], ["O", 0.8858, 0.1603, 0.8374], ["N", 0.0414, 0.0684, 0.6195], ["Ta", 0.288, 0.1468, 0.5355], ["Nb", 0.0837, 0.3969, 0.5512], ["N", 0.0057, 0.5543, 0.724], ["O", 0.5823, 0.2432, 0.9572], ["Nb", 0.8664, 0.3611, 0.6088], ["O", 0.6869, 0.8385, 0.7418], ["O", 0.6202, 0.2973, 0.6883], ["O", 0.7446, 0.4885, 0.7171], ["O", 0.6264, 0.0866, 0.5581], ["O", 0.4235, 0.2445, 0.6386], ["Ta", 0.8068, 0.8549, 0.5361], ["Ta", 0.0576, 0.1292, 0.5647], ["Ta", 0.3939, 0.1151, 0.8642], ["O", 0.5666, 0.6184, 0.714], ["N", 0.2734, 0.9437, 0.6373], ["Ta", 0.7922, 0.1271, 0.5397], ["O", 0.8422, 0.6837, 0.6698], ["Ta", 0.2776, 0.6418, 0.5637], ["O", 0.2445, 0.592, 0.6991], ["N", 0.2244, 0.4422, 0.9382], ["O", 0.9721, 0.7612, 0.8473], ["O", 0.5672, 0.1728, 0.7565], ["Nb", 0.0782, 0.4481, 0.921], ["N", 0.7993, 0.3339, 0.9738], ["O", 0.5555, 0.4113, 0.5721], ["O", 0.9506, 0.6379, 0.5115], ["Nb", 0.9729, 0.2359, 0.8823], ["N", 0.2905, 0.054, 0.8292], ["Nb", 0.4188, 0.4342, 0.5357], ["O", 0.1319, 0.7193, 0.7727], ["O", 0.1658, 0.2492, 0.5569], ["N", 0.8416, 0.9664, 0.8839], ["O", 0.2298, 0.1283, 0.9649], ["O", 0.4233, 0.4372, 0.6847], ["O", 0.5677, 0.629, 0.5532], ["O", 0.2067, 0.8028, 0.8508], ["O", 0.5448, 0.8715, 0.5275], ["Nb", 0.8706, 0.0031, 0.9364], ["O", 0.7435, 0.0942, 0.9598], ["O", 0.7435, 0.7342, 0.512], ["O", 0.6736, 0.3198, 0.8214], ["O", 0.6483, 0.6791, 0.6212], ["O", 0.3873, 0.7686, 0.5728], ["O", 0.9116, 0.1602, 0.9294], ["O", 0.3847, 0.8188, 0.4773], ["Ta", 0.5973, 0.458, 0.7024], ["Nb", 0.472, 0.9436, 0.9509], ["O", 0.7206, 0.2435, 0.5016], ["O", 0.6129, 0.5255, 0.841], ["O", 0.3446, 0.3157, 0.9826], ["O", 0.5572, 0.4164, 0.5019], ["O", 0.4604, 0.634, 0.6452], ["Nb", 0.717, 0.4141, 0.8641], ["O", 0.5615, 0.6573, 0.471], ["Nb", 0.7653, 0.7704, 0.6278], ["O", 0.5597, 0.3972, 0.7532], ["O", 0.9541, 0.8467, 0.5516], ["O", 0.1111, 0.9042, 0.4926], ["N", 0.1802, 0.0449, 0.5513], ["O", 0.5427, 0.7772, 0.8418], ["N", 0.2518, 0.1514, 0.6648], ["Ta", 0.6837, 0.3818, 0.5364], ["O", 0.1945, 0.5076, 0.5575], ["O", 0.8515, 0.227, 0.6422], ["O", 0.903, 0.9243, 0.7416], ["O", 0.294, 0.2902, 0.7288], ["N", 0.2584, 0.6869, 0.6253], ["O", 0.2413, 0.1735, 0.4848], ["O", 0.9941, 0.9314, 0.9542], ["Nb", 0.7204, 0.2444, 0.9376], ["N", 0.8857, 0.6882, 0.9411], ["N", 0.8553, 0.9138, 0.6531], ["N", 0.0809, 0.2775, 0.9328], ["O", 0.7609, 0.2703, 0.57], ["Nb", 0.1572, 0.0328, 0.6597], ["N", 0.8991, 0.4436, 0.6539], ["O", 0.6638, 0.8339, 0.6726], ["O", 0.843, 0.688, 0.5862], ["O", 0.434, 0.8154, 0.6802], ["O", 0.1167, 0.6833, 0.4689], ["Ta", 0.0978, 0.8044, 0.8185], ["N", 0.9452, 0.1141, 0.5211], ["O", 0.8075, 0.5525, 0.8678], ["O", 0.5354, 0.0362, 0.9858], ["O", 0.1969, 0.4852, 0.7762], ["N", 0.3993, 0.3496, 0.805], ["Nb", 0.7334, 0.7428, 0.9432], ["O", 0.2417, 0.4128, 0.645], ["O", 0.419, 0.0517, 0.5127], ["Nb", 0.6416, 0.6658, 0.8595], ["Nb", 0.2414, 0.2636, 0.9411], ["Nb", 0.1492, 0.103, 0.8187], ["Nb", 0.4904, 0.7163, 0.5137], ["O", 0.3219, 0.2242, 0.8943], ["Nb", 0.3642, 0.8133, 0.6281], ["Ta", 0.1445, 0.5914, 0.7408], ["O", 0.5007, 0.8067, 0.7613], ["O", 0.7618, 0.9897, 0.5124], ["Ta", 0.5554, 0.769, 0.7106], ["N", 0.9585, 0.4803, 0.5759], ["O", 0.0365, 0.5792, 0.8892], ["N", 0.7515, 0.0729, 0.6972], ["Ta", 0.051, 0.7776, 0.5113], ["O", 0.7638, 0.7563, 0.8847], ["N", 0.7814, 0.8779, 0.9685], ["O", 0.6913, 0.1471, 0.8847], ["O", 0.9944, 0.468, 0.9643], ["O", 0.9025, 0.8487, 0.4783], ["O", 0.6165, 0.4757, 0.6469], ["Ta", 0.782, 0.9231, 0.7031], ["O", 0.1594, 0.7342, 0.5482], ["N", 0.3708, 0.6092, 0.5177], ["O", 0.1523, 0.9469, 0.7111], ["N", 0.045, 0.4052, 0.5008], ["O", 0.8347, 0.0697, 0.5895], ["O", 0.3618, 0.4166, 0.4779], ["O", 0.3651, 0.3002, 0.5445], ["O", 0.6385, 0.3843, 0.9063], ["O", 0.0787, 0.1324, 0.7658], ["O", 0.7208, 0.7286, 0.8091], ["O", 0.7298, 0.8703, 0.5847], ["Nb", 0.6138, 0.1529, 0.703], ["Ta", 0.5517, 0.5567, 0.6042], ["N", 0.5027, 0.0716, 0.678], ["Nb", 0.7704, 0.0656, 0.8505], ["O", 0.9988, 0.0813, 0.692], ["O", 0.0798, 0.1211, 0.8669], ["O", 0.0841, 0.9509, 0.7981], ["Nb", 0.3236, 0.5575, 0.648], ["O", 0.8311, 0.3221, 0.8875], ["O", 0.9868, 0.2803, 0.5836], ["O", 0.6834, 0.6433, 0.9856]]}, "definitions": "The barrier for holes is the channel's valence edge less the insulator's, and that for electrons is the insulator's conduction edge less the channel's. By our own rule, the glass's valence edge passes over one filled level for every 20 anions, which in oxides usually puts it 0.2 to 0.7 eV under the highest, and with nitrogen can put it further. Its conduction edge passes over up to as many empty levels that are spread over fewer than ten atoms.", "run_times": ["r²SCAN and HSE06 on the channel's crystal in our DFT code (8 atoms): 52 s on 16 vCPUs (AMD EPYC).", "melt, quench and vibrations of the glass with PET-MAD, 6 runs (98 atoms): 921 to 2,043 s each on 4 vCPUs (AMD EPYC, Intel Xeon).", "r²SCAN relaxation of the glass in our DFT code, 6 runs (98 atoms): 343 to 698 s each on 16 vCPUs (AMD EPYC, Intel Xeon).", "levels of the glass in our DFT code, once with HSE06 and twice with dielectric-dependent PBE0, 6 runs (98 atoms): 243 to 594 s each on 16 vCPUs (AMD EPYC, Intel Xeon).", "melt and quench of the insulator on the channel with PET-MAD, 10 runs (246 atoms): 672 to 1,440 s each on 16 vCPUs (AMD EPYC, Intel Xeon).", "r²SCAN relaxation of the stack in our DFT code, 10 runs (246 atoms): 361 to 1,304 s each on 16 vCPUs (AMD EPYC, Intel Xeon)."]}